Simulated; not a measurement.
{"formula": "Sc3Ru3Ge2P", "space_group": "P-62m", "property": "plasma frequency and Fermi velocity", "method": {"name": "r²SCAN", "program": "The DFT code and BoltzTraP2 26.3.1", "known_error": "In our tests on 28 metals, its plasma frequencies missed the measured ones by 13% in the median and were mostly too high, most of all in the magnets Fe and FeSn, at 1.7 and 2.6 times the measured."}, "notes": ["BoltzTraP2 interpolated the bands from 336 irreducible k-points. The sums over the Fermi surface are at 300 K, without spin–orbit coupling. The plasma frequency is Drude's, unscreened. All electrons are taken to have one mean free path λ, which isn't calculated. Correlations that make electrons heavier are left out."], "caution": "Some of these results are doubtful; see the notes after them.", "values": {"plasma_frequency_eV": 4.0, "rms_fermi_velocity_1e5_m_per_s": 4.98, "resistivity_times_mean_free_path_1e-16_ohm_m2": 15.5, "lowest_plasma_frequency_eV": 0.98, "highest_plasma_frequency_eV": 6.8, "resistivity_times_mean_free_path_along_best_axis_1e-16_ohm_m2": 5.37, "resistivity_times_mean_free_path_along_worst_axis_1e-16_ohm_m2": 274}, "structure": {"cell": {"a": 6.858, "c": 3.465}, "sites": [["Sc", "3f", 0.3975, 0, 0], ["Ru", "3g", 0.7614, 0, 0.5], ["Ge", "2d", "1/3", "2/3", 0.5], ["P", "1a", 0, 0, 0]], "relaxed_in": "r²SCAN", "starting_structure": "a calculated one from the Open Quantum Materials Database"}, "ground_state": {"method": "r²SCAN", "program": "dft", "energy_above_hull_meV_per_atom": 13, "magnetic_order": "none"}, "notes_on_the_results": {"notes": ["The plasma frequency is 0.98 eV in the ab plane and 6.80 along c, with a root mean square of 4.00. On their own k-mesh, these sums have 0.39 states per eV and atom at the Fermi level.", "The resistivity times λ is 274 × 10⁻¹⁶ Ω m² in the ab plane and 5.37 along c, with a harmonic mean of 15.5.", "Its free electrons move almost only along one direction. Such a metal often opens a gap by a Peierls distortion, which needs a larger cell or less symmetry than the relaxation allows."]}, "run_times": {"this_property": ["r²SCAN single point with band energies, 2 runs (9 atoms, 396 k-points): 17 s (bands at 56 k-points) and 24 s (bands at 140 k-points) on 4 vCPUs (AMD EPYC).", "r²SCAN single point with band energies, 3 runs (9 atoms, 396 k-points): from 14 s (bands at 336 k-points) to 20 s (bands at 320 k-points) on 16 vCPUs (AMD EPYC), summing to 50 s.", "BoltzTraP2, band interpolation and Boltzmann transport, 3 runs (9 atoms, 5 bands): from 3 s (140 irreducible k-points) to 4 s (336 irreducible k-points) on 4 vCPUs (AMD EPYC), summing to 11 s.", "Together these used 17 vCPU-minutes."]}}